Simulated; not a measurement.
{"formula": "La2ScPt4Al3", "space_group": "P-4m2", "property": "orbital make-up of the electronic states", "method": {"name": "r²SCAN, with Löwdin's projections of the states", "program": "our DFT code", "known_error": "In our tests on 61 crystals, our DFT code and VASP agreed within 0.05 eV on a centre and 1 point on a share nine times in ten, but another choice of orbitals often changes a share by 10 to 60% of itself, and typically moves a centre by 0.1 eV, or by 0.3 for an early metal's d and 0.7 for a metal's p."}, "notes": ["Our DFT code projects the states on free atoms' orbitals, made orthogonal by Löwdin's method, and our own script averages over energy, so counts and shares are approximate.", "A shell's centre is the mean energy of the middle 80% of its filled states, over all its element's atoms, and its marks are the means around their 10% and 90% points. Its count includes its share of the bonds, so a formally empty shell has one too.", "Energies are from the Fermi level, and states are counted down to −12 eV, or −17 for La 5d, Sc 3d and Al 3p. A shell may have gaps between its marks, so its centre is a mean and needn't be a level. Weight in a distant band can pull a mark far out, and the centre too.", "Densities of states are of both spins, and are converged to about 5%, except beside narrow peaks and in dips. Those at the Fermi level are averaged over about 0.1 eV, so beside a steep edge they take in its tail.", "The rest of the states lies in shells that aren't named, such as most elements' outer s, or in no orbital, as between the atoms. Most metals' empty p shells aren't projected on, so their neighbours' counts and shares take in part of that weight.", "The d shells of La and Sc are wide enough to take in part of the neighbours' states, so their weight in the filled states and at the Fermi level can be too high.", "The f shell of La is empty in the free atom, so its count is mixed in from other states, and its weight in the filled states and at the Fermi level depends much on the projection.", "These states are calculated without spin–orbit coupling, which would split Pt 5d."], "structure": {"cell": {"a": 4.36, "c": 10.663}, "sites": [["La", "2g", 0, 0.5, 0.2614], ["Sc", "1a", 0, 0, 0], ["Pt", "1c", 0.5, 0.5, 0.5], ["Pt", "1d", 0, 0, 0.5], ["Pt", "2g", 0, 0.5, 0.8553], ["Al", "1b", 0.5, 0.5, 0], ["Al", "2g", 0, 0.5, 0.6181]], "relaxed_in": "r²SCAN", "starting_structure": "a calculated one from the Alexandria database"}, "values": {"filled_shells": {"La 5d": {"electrons_per_atom": 2.1, "centre_eV": -2.57, "lower_mark_eV": -6.1, "upper_mark_eV": -0.2}, "La 4f": {"electrons_per_atom": 0.2, "centre_eV": -2.23, "lower_mark_eV": -4.7, "upper_mark_eV": -0.2}, "Sc 3d": {"electrons_per_atom": 1.8, "centre_eV": -2.47, "lower_mark_eV": -4.9, "upper_mark_eV": -0.2}, "Pt 5d": {"electrons_per_atom": 9.0, "centre_eV": -3.79, "lower_mark_eV": -5.1, "upper_mark_eV": -2.5}, "Al 3p": {"electrons_per_atom": 2.2, "centre_eV": -3.03, "lower_mark_eV": -5.8, "upper_mark_eV": -0.3}}, "states_at_the_fermi_level_per_eV_per_atom": 0.64, "mean_states_per_eV_per_atom_in_ranges_from_the_fermi_level": {"−1.5 to 0 eV": 0.48, "−0.3 to 0 eV": 0.72, "0 to 0.3 eV": 0.63, "0 to 1.5 eV": 0.57}, "shares_at_the_fermi_level_percent": {"La 5d": 28, "Al 3p": 27, "Pt 5d": 18, "Sc 3d": 12, "La 4f": 3, "the rest": 13}, "states_at_the_fermi_level_per_eV_per_atom_of_its_element": {"La 5d": 0.9, "La 4f": 0.1, "Sc 3d": 0.76, "Pt 5d": 0.28, "Al 3p": 0.57}}, "ground_state": {"method": "r²SCAN", "program": "our DFT code", "energy_above_hull_meV_per_atom": 50, "magnetic_order": "none"}, "notes_on_the_results": {"notes": ["Within 1.5 eV of the Fermi level the density of states, per eV and atom and averaged over about 0.1 eV, is highest (0.93) at +0.40 eV. It stays above half of that from −0.78 to +0.97 eV. Within 1.5 eV of the Fermi level it is lowest (0.21) at +1.30 eV."]}, "run_times": {"this_property": ["Our DFT code, r²SCAN single point with density of states (10 atoms, 256 k-points, 1,575-point k-mesh for the density of states): 28 s on 16 vCPUs (AMD EPYC)."]}}